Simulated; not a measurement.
{"step": "Co(tmeda)Cl2* → CoCl2* + tmeda*", "covered_by": "N(CH3)2*, 4 in the cell, or 2.7 a nm²", "abbreviations": {"tmeda": "tetramethylethylenediamine, C6H16N2"}, "face": "CoSi₂(111)", "about": "Part of a network of reactions for the thermal atomic layer deposition of CoSi2 on itself. The slab was cut from the crystal at rev-vdW-DF2's lattice (a = 5.349 Å), and is 10.7 Å thick, with its lowest 50% of atoms held and Si outermost. In rev-vdW-DF2 it had the lowest surface energy of 18 endings of 9 low-index faces that aren't polar, each in its smallest cell, at chemical potentials midway between those of the film's equilibria with its two neighbouring solids. In rev-vdW-DF2's tests of this slab with Cl, CO and an adatom, a finer k-mesh than the energies' moved an energy of adsorption by up to 0.02 eV (1.6%), a wider cell (where the site was the same) by 0.01 eV (1.2%), and more held layers by 0.09 eV (7.5%), where the percentages are of those energies' mean size.", "method": "Plane-wave PAW DFT in our DFT code. rev-vdW-DF2 made the structures and vibrations, from starts that learned potentials proposed, and r²SCAN+rVV10, optB88-vdW and RPBE are single points on those structures. optB88-vdW is close kin to rev-vdW-DF2, so their agreement shows little. RPBE has no dispersion, so it binds large fragments too weakly, to the slab and to each other. A star marks what is adsorbed. Energies are electronic, with no zero-point energy unless they say so. PET-MAD ran with D3 dispersion. The slab is Co48Si96, with its lowest 72 atoms held, in a cell of 1.49 nm² by 30 Å, with a dipole correction. Its k-mesh is 2×2 shifted for structures and 3×3 shifted for energies, which are extrapolated from a Gaussian smearing of 0.2 eV. Each energy had a search for lower electronic states. rev-vdW-DF2's also tested for a magnet, and the other methods have spin only where it found one. In a bond or a structure the slab's atoms are marked (s) and the layer's (l), and z is from the slab's highest atom under the layer alone. Atoms count as bonded within 1.22 times the sum of their covalent radii plus 0.1 Å, and hollows of different stacking aren't told apart. Wavenumbers are with the slab held still, so by the reduced mass the stretch of a bond to one of its atoms is too low, by up to about half where that atom is much the lighter. The layer is held still too, so the stretch of a heavy atom's bond to one of its light atoms can be several times too low. The layer's copies are spectators, and whatever the equation names is added to them. Every structure has that same count, which stay whole on the slab but are arranged anew, and its energy is taken against the layer alone, as its own search arranged it, which needn't be the lowest way. What is added can squeeze the spectators into the rest of a small cell, which can cost more than on a wide face at this coverage. Only a metal atom that is added, bare or in a complex, may bond to spectators, and not if one of its ligands is their like. Any other bond to one counts as another species, and so as another step. Whether such a layer would form, or last at a process's temperature, isn't tested here. Each reactant and product is at its lowest found, in a cell of its own with the whole layer. But Co(tmeda)Cl2* was sought by landing the free molecule, so a lower form may lie behind a barrier. A path may pass through such a form, and the values still count from the given one.", "the_layer_alone_in_rev-vdW-DF2": {"copies_by_their_bonds": {"N to 1 Co and 1 Si": 4}}, "search": "The learned potential PET-MAD began 64 scans, tried tops in 32 further arrangements of the spectators, and refined the lowest. A further search put DFT's top on the clean face among the spectators. DFT tried only the lowest few paths, and a lower one may exist. Moves between sites, of the spectators too, are taken to be faster than the step.", "known_errors": ["Against 15 barriers of small molecules on Ru, Rh, Ir and NiAl, derived from measurements (three are those of functionals that match molecular beams, one of them RPBE), the mean absolute error was 0.41 eV (46% of the mean size) in rev-vdW-DF2, 0.50 (55%) in r²SCAN+rVV10, 0.35 (39%) in optB88-vdW and 0.16 (18%) in RPBE. On average rev-vdW-DF2 put the 7 from the gas 0.56 eV (77%) too low, the 5 splittings on the surface 0.29 eV (31%) too low and the 3 recombinations 0.28 eV (22%) too high. In rev-vdW-DF2, 29 differences between them of over 0.2 eV (0.87 on average) were 58% off, and 86% had the right sign. So rev-vdW-DF2 missed our pass mark (0.2 eV and 25%, with differences under 50% off and 85% right in sign). RPBE met it. Trends between faces are barely tested. No measured case had a halogen, a precursor or a large ligand, or was on Mo or a silicide.", "In all 26 whole reactions that were checked against tabulated enthalpies (of metal halides, carbonyls and RuO₄), all four methods put the way from the gaseous precursor to the film too far uphill, by a mean 1.6 to 1.9 eV a molecule (47% to 57% of the mean size). Their spread doesn't show this error, and how it's shared among the steps is unknown.", "That check is of clean faces. Among spectators only two values were checked, water's binding among O on Ru and CO's barrier to burning among O on Rh (with 0.44 of a layer, against the measured 0.5), and the mean absolute error was 0.18 eV (20% of the mean size) in rev-vdW-DF2, 0.33 (37%) in r²SCAN+rVV10, 0.18 (21%) in optB88-vdW and 0.27 (30%) in RPBE. These are too few for a pass.", "A lower arrangement may exist. A fragment that is no step's reactant has seldom had such a start.", "Of 161 random states and tops on covered faces, a search twice as long from another seed found one lower by over 0.1 eV for 29 (18%), by 1.12 eV at most, and only a higher one for 25. It found one for 1 of the 2 that had none.", "In 14 random cases with no spin in the narrower cells, VASP's r²SCAN+rVV10 gave the saddles' heights over their two ends within 0.008 eV of this program's on average (1.0% of their mean size), and 0.04 eV at worst."], "outcome": "The top is a saddle that was converged on DFT's forces, with a negative curvature along its mode. DFT relaxations from its two sides gave the structures before and after it. Those could stop at 0.05 eV/Å, so either may be a shelf and no true minimum. It's the highest point of a path of several stages, not all of which DFT followed.", "top_above_the_reactants_eV": {"covered": {"r²SCAN+rVV10": 1.41, "optB88-vdW": 0.76, "RPBE": -0.16}, "clean": {"r²SCAN+rVV10": 0.88, "optB88-vdW": 0.62, "RPBE": 0.47}}, "top_above_the_free_molecule_eV": {"covered": {"r²SCAN+rVV10": -0.21, "optB88-vdW": -1.2, "RPBE": 0.86, "signs": "differ, but only by RPBE's"}, "clean": {"r²SCAN+rVV10": -1.41, "optB88-vdW": -1.74, "RPBE": 0.17}}, "rise_of_the_top_from_the_clean_face_eV": {"r²SCAN+rVV10": 1.2, "optB88-vdW": 0.54, "RPBE": 0.68, "signs": "agree"}, "entrance": "PET-MAD pressed the molecule through the layer onto the slab and lifted it off in several ways, and DFT relaxed only the highest point of the lowest one or two, with the height of its centre held and springs that keep its bonds from stretching far, which can raise it. A point whose layer then moved by over 0.8 Å is passed over, so the easiest way in may be lower. It lay 3.2 Å from the slab, and at -0.24 eV against the free molecule in rev-vdW-DF2. So no clear barrier over the gas was seen, but the potential may hide one further in. The layer moved by up to 0.3 Å in that relaxation, so a point further in may lie higher.", "rates": {"about": "By transition-state theory, at kT/h over the highest in free energy of the top and the two sides, with no tunnelling, diffusion or count of equivalent paths. Where two fragments meet, a constant is per site, and is to be multiplied by both coverages. The adsorbate's atoms vibrate harmonically on a rigid slab, with imaginary modes and those under 50 cm⁻¹ raised to that, which understates the entropy of what is loosely bound. They leave out the layer's own vibrations and the entropy of its arrangements. The products apart have no energy here, so no rise to them is counted.", "°C": [200, 300, 400], "forward": {"rev-vdW-DF2_zero_point_change_to_the_top_eV": -0.1, "rev-vdW-DF2_prefactor_over_the_top_at_300_°C_per_s": "3.2e+14", "log10_rate_constant_per_s": {"rev-vdW-DF2": [7.5, 8.8, 9.7], "r²SCAN+rVV10": [0.5, 3.0, 4.8], "optB88-vdW": [7.4, 8.7, 9.7], "RPBE": [13.0, 13.1, 13.1], "range": [12.5, 10.1, 8.3], "range_without_RPBE": [7.0, 5.8, 4.9]}}, "from_the_gas": {"about": "Of an ideal gas that is trapped at every collision, and then either leaves or takes this step, on 15 sites a nm². It assumes a free way to where the path begins, which may be a ready hole in the layer, so the real chance may be orders of magnitude lower.", "collisions_per_site_and_s_at_10_Pa": [5100.0, 4700.0, 4300.0], "log10_chance_per_collision_if_the_way_in_is_free": {"rev-vdW-DF2": [0.0, 0.0, 0.0], "r²SCAN+rVV10": [-2.5, -2.8, -3.0], "optB88-vdW": [0.0, 0.0, 0.0], "RPBE": [-18.1, -15.9, -14.4], "range": [18.1, 15.9, 14.4], "range_without_RPBE": [2.5, 2.8, 3.0]}}}, "in_rev-vdW-DF2": {"apart": {"Co(tmeda)Cl2*": "Co to 1 Co and 2 Si; Cl to 1 Si (×2)"}, "along_the_path": {"before": {"eV_against_the_top_on_the_structures_mesh": -0.48, "parting_Co1–N6_Å": 2.27, "bonded": "Co to 1 Co and 2 Si; Cl to 1 Si (×2)"}, "top": {"eV_against_the_top_on_the_structures_mesh": 0.0, "parting_Co1–N6_Å": 3.38, "bonded": "Co to 1 Co and 3 Si; Cl to 1 Si (×2)"}, "after": {"eV_against_the_top_on_the_structures_mesh": -1.08, "parting_Co1–N6_Å": 4.9, "bonded": "Co to 3 Co and 4 Si; Cl to 1 Si"}}, "at_the_top": {"bonds_to_the_slab_Å": {"Co1–Si(s)": [2.26, 2.37, 2.76], "Co1–Co(s)": [2.46], "Cl26–Si(s)": [2.35], "Cl27–Si(s)": [2.54]}, "own_bonds_Å": {"C2–N6": 1.46, "N6–C7": 1.46, "N6–C11": 1.46, "C11–C14": 1.53, "C14–N17": 1.46, "N17–C18": 1.45, "N17–C22": 1.45, "Co1–Cl26": 2.33, "Co1–Cl27": 2.32}, "bader_charge_e": -0.89, "bader_charges_e": {"Co1": 0.3, "C2": 0.32, "N6": -0.94, "C7": 0.33, "C11": 0.34, "C14": 0.35, "N17": -0.94, "C18": 0.35, "C22": 0.34, "Cl26": -0.63, "Cl27": -0.55}, "work_function_eV": {"the_layer_alone": 3.52, "with_it": 3.78}, "moment_of_the_cell_μB": 1.16, "wavenumbers_cm-1": "75i 36 41 48 49 60 65 73 100 105 119 126 141 146 156 170 185 228 252 256 259 284 301 321 348 388 394 440 444 580 770 780 928 934 1020 1027 1033 1037 1075 1080 1090 1125 1132 1155 1220 1238 1251 1287 1289 1347 1370 1385 1389 1406 1414 1423 1425 1427 1429 1436 1437 1444 1445 1450 1453 2759 2774 2777 2785 2791 2801 2956 2958 2958 2962 2971 2975 3003 3005 3019 3031", "to_the_nearest_spectators_Å": ["H21–H(l) 2.60", "Cl26–H(l) 2.69", "Cl26–H(l) 2.73"], "structure_Å": "Co1 0.00 0.00 1.08; C2 -1.12 -3.00 3.37; H3 -1.21 -3.84 4.10; H4 -2.09 -2.49 3.30; H5 -0.88 -3.41 2.38; N6 -0.09 -2.04 3.77; C7 1.22 -2.67 3.72; H8 1.40 -3.06 2.70; H9 1.31 -3.52 4.44; H10 2.01 -1.94 3.93; C11 -0.42 -1.50 5.08; H12 -1.47 -1.16 5.04; H13 -0.39 -2.32 5.85; C14 0.47 -0.37 5.60; H15 0.22 -0.23 6.68; H16 1.52 -0.69 5.58; N17 0.38 0.89 4.88; C18 1.45 1.79 5.26; H19 2.42 1.31 5.08; H20 1.40 2.08 6.34; H21 1.40 2.70 4.66; C22 -0.91 1.54 5.03; H23 -1.12 1.83 6.09; H24 -1.72 0.89 4.68; H25 -0.93 2.45 4.42; Cl26 2.01 0.40 2.19; Cl27 -2.12 0.17 2.01; Si(s) 0.85 0.15 -1.54; Co(s) -1.36 0.06 -0.97; Si(s) -0.35 -1.88 -0.11; Si(s) -0.33 1.99 -0.16; Si(s) 2.86 0.16 0.02; Si(s) -3.51 0.08 -0.11; H(l) 1.69 4.48 2.78; H(l) 4.32 -0.75 2.93; H(l) 4.30 1.80 1.69"}}, "notes": ["Co(tmeda)Cl2* is bound differently on the clean face (Co to 1 Co and 2 Si; N to 1 Si; Cl to 1 Si (×2)), so the two faces' values are of unlike states.", "Past the top further bonds part, to give CoCl* + tmeda* + Cl*, so the path doesn't end at the equation's products.", "Where a top lies below the reactants or the products, the barrier is only the rise to the higher of those.", "In RPBE the reactant lies above the free molecule at this structure, so barriers and rates from that state mean little there."], "doubts": ["Some of these results are doubtful; see the notes after them."], "notes_on_the_results": {"doubts": ["Co(tmeda)Cl2* is 0.52 eV higher in rev-vdW-DF2 in the lowest pose found with no bond past the usual limit.", "Co(tmeda)Cl2* has no bond to the surface, but a Bader charge of -0.78 e in rev-vdW-DF2. The energy of such a transfer of charge depends on the cell's area, and these functionals tend to overstate it.", "In rev-vdW-DF2 2 of 6 starts of Co(tmeda)Cl2* on the clean face didn't stay as they were. The lowest of those became Co(tmeda)Cl* + Cl*, 0.12 eV above the given state, which may be short-lived."]}, "run_times": ["a search for a fragment's layers with the learned potential PET-MAD (234 atoms): 5,157 s on 16 vCPUs (AMD EPYC).", "anneals by molecular dynamics, and relaxations with a learned potential, and not DFT (180 atoms): 103 s on one shared H100.", "relaxations with a learned potential, and not DFT (180 atoms): 1 s on one shared H100.", "rev-vdW-DF2 relaxation of a slab in our DFT code, 4 runs (180 atoms): 101 to 228 s each on 16 vCPUs (AMD EPYC, Intel Xeon).", "rev-vdW-DF2 single point on a slab in our DFT code, with a search for lower electronic states, 3 runs (180 atoms): 62 to 1,088 s each on 16 vCPUs (AMD EPYC, Intel Xeon).", "a search for a fragment's poses with the learned potential PET-MAD (171 atoms): 2,163 s on 16 vCPUs (Intel Xeon).", "a search for a step's saddles with the learned potential PET-MAD, 3 runs (171 to 207 atoms): 3,385 to 11,492 s each on 16 vCPUs (AMD EPYC, Intel Xeon).", "a search for a fragment's poses among spectators with the learned potential PET-MAD (207 atoms): 2,909 s on 16 vCPUs (AMD EPYC).", "rev-vdW-DF2 search for a saddle and its ends in our DFT code, with the learned potential PET-MAD choosing the steps (207 atoms): 8,103 s on 16 vCPUs (Intel Xeon).", "r²SCAN+rVV10 single point on a slab in our DFT code, with a search for lower electronic states (180 atoms): 347 s on 16 vCPUs (AMD EPYC).", "optB88-vdW single point on a slab in our DFT code, with a search for lower electronic states (180 atoms): 307 s on 16 vCPUs (Intel Xeon).", "RPBE single point on a slab in our DFT code, with a search for lower electronic states (180 atoms): 82 s on 16 vCPUs (AMD EPYC).", "rev-vdW-DF2 single point on a slab in our DFT code, with a search for lower electronic states (207 atoms): 600 s on 32 vCPUs (Intel Xeon).", "r²SCAN+rVV10 single point on a slab in our DFT code, with a search for lower electronic states (207 atoms): 1,597 s on 32 vCPUs (Intel Xeon).", "optB88-vdW single point on a slab in our DFT code, with a search for lower electronic states (207 atoms): 528 s on 32 vCPUs (AMD EPYC).", "RPBE single point on a slab in our DFT code, with a search for lower electronic states (207 atoms): 324 s on 32 vCPUs (AMD EPYC).", "rev-vdW-DF2 force constants of an adsorbate by finite differences in our DFT code, 5 runs (207 atoms): 1,418 to 5,439 s each on 16 vCPUs (AMD EPYC, Intel Xeon)."]}